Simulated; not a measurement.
{"formula": "ZnInGaO4", "space_group": "R3m", "property": "a dopant's or impurity's charge states, levels and formation energy", "of": {"defect": "Hf on In's site"}, "series": ["Guests on In's site in ZnInGaO4 (R3m)", "Hf on In's site in different crystals"], "results": {"r²SCAN": {"method": {"name": "r²SCAN supercell at one k-point, searched from several starting structures in PBEsol, corrected for its size, and set against HSE06's band edges, with the energies of the states that are stable or nearly so from a larger supercell of 175 atoms", "program": "VASP 6.6.1 for the supercells and the alignment of the band edges, and our DFT code for the host's permittivities, gap in HSE06 and competing phases, with our own scripts for the search, the relaxations and the size correction", "known_error": "As it's run here, against 33 measured levels of 4d and 5d metals on a site (21 in Si or Ge), this method was 0.18 eV off on average, or 14% of the gap (35% at worst), and mostly too high, where guessing mid-gap is 26% off. Any that it didn't find in the gap (5) count as at its edge. That passed our mark. As it's run here, 16 levels of single donors were 0.12 eV from measured ones on average, or 39% of their mean depth. It gave no value for 4 more, which may be the harder ones. The tests of the method as it's run here weren't blind: the calculation, and our rules for which values count, were refined after results on those cases had been seen, though nothing was fitted to them. With earlier builds and no larger supercell, a blind test missed our pass mark on 20 donors, whose depths were 0.15 eV from measured ones on average (75% of the mean depth). Formation energies were checked only for 8 interstitial 3d metals in Si, and were 0.43 eV (16%) from measured ones on average, and mostly too low.", "formation_energies": "They are VASP's, all raised by 0.25 eV, which is our DFT code's difference from it on single points at a charge of +1, each with its own elements. That is because VASP's PAW files here are lighter."}, "values": {"host_band_gap_in_HSE06_eV": 3.03, "stable_charges": [1, 0], "further_charges_may_be_stable": true, "transition_levels": [{"charges": "+1/0", "rests_on": "a hydrogen-like model with r²SCAN's band mass", "above_valence_band_eV": 3.0, "below_conduction_band_eV": 0.03, "kind": "shallow donor"}], "formation_energy_with_fermi_level_at_valence_band_top_eV": {"+1": -2.33, "0": 0.67}, "formation_energy_with_fermi_level_in_mid_gap_eV": -0.81, "growth_for_these_energies": {"favours_the_defect": "most", "chemical_potentials_from_elements_at_0_K_eV": {"Hf": -5.26, "In": -0.02}, "in_equilibrium_with": ["the phases into which the crystal would decompose, in its place", "solid InO from Alexandria", "solid In₂O₃ from the Materials Project", "solid HfO₂ from the Materials Project"]}}, "bader_charges": {"method": "Bader's partition of r²SCAN's density in our DFT code, on VASP's structures and spins, in units of e. They are usually much smaller than formal charges.", "by_the_cell's_charge": {"+1": {"guest": 2.75, "atom_that_it_replaces": 1.96, "nearest_neighbours": [{"element": "O", "count": 6, "mean_charge": -1.34, "in_the_perfect_crystal": -1.31}]}}}, "second_code": {"method": "Our DFT code repeated the stable states in r²SCAN as single points on VASP's structures and spins, with its own PAW files and its own energies of the elements. It then searched each for a lower electronic state, with the spin free and the atoms held. The structures, the band edges, any change in a larger supercell and any hydrogen-like estimate are taken from the first calculation, so those aren't checked.", "formation_energy_from_the_elements_in_mid_gap": {"VASP_eV": -6.31, "dft_eV": -6.05, "difference_as_percent": 4.0}, "search_by_charge": {"+1": "It found no state more than 0.05 eV lower."}}}, "HSE06": {"method": {"name": "HSE06 supercell at one k-point, with the atoms relaxed from where r²SCAN left them after a search in PBEsol, and corrected for its size, with r²SCAN's changes of energy in a larger supercell of 175 atoms", "program": "Our DFT code, after the semilocal runs in VASP 6.6.1, with our own scripts for the search, the relaxations and the size correction", "known_error": "As it's run here, against 33 measured levels of 4d and 5d metals on a site (21 in Si or Ge), this method was 0.12 eV off on average, or 10% of the gap (32% at worst), and mostly too high, where guessing mid-gap is 26% off. Any that it didn't find in the gap (6) count as at its edge. That passed our mark. As it's run here, 19 levels of single donors were 0.10 eV from measured ones on average, or 32% of their mean depth. It gave no value for 1 more, which may be the harder ones. The tests of the method as it's run here weren't blind: the calculation, and our rules for which values count, were refined after results on those cases had been seen, though nothing was fitted to them. With an earlier build of VASP, no larger supercell and the atoms held, a blind test missed our pass mark on 20 donors, whose depths were 0.13 eV from measured ones on average (59% of the mean depth)."}, "values": {"host_band_gap_eV": 3.06, "stable_charges": [1, 0], "further_charges_may_be_stable": true, "transition_levels": [{"charges": "+1/0", "rests_on": "a hydrogen-like model with r²SCAN's band mass", "above_valence_band_eV": 3.03, "below_conduction_band_eV": 0.03, "kind": "shallow donor"}]}}, "DD-RSH-CAM": {"method": {"name": "DD-RSH-CAM supercell at one k-point, with the atoms relaxed from where r²SCAN left them after a search in PBEsol, and corrected for its size, with r²SCAN's changes of energy in a larger supercell of 175 atoms", "program": "Our DFT code, after the semilocal runs in VASP 6.6.1, with our own scripts for the search, the relaxations and the size correction", "known_error": "As it's run here, against 31 measured levels of 4d and 5d metals on a site (21 in Si or Ge), this method was 0.17 eV off on average, or 13% of the gap (32% at worst), and mostly too high, where guessing mid-gap is 25% off. Any that it didn't find in the gap (6) count as at its edge. That passed our mark. It gave no value for 2 more. As it's run here, 20 levels of single donors were 0.15 eV from measured ones on average, or 50% of their mean depth, and mostly too deep. The tests of the method as it's run here weren't blind: the calculation, and our rules for which values count, were refined after results on those cases had been seen, though nothing was fitted to them. With an earlier build of VASP, no larger supercell and the atoms held, a blind test missed our pass mark on 17 donors, whose depths were 0.19 eV from measured ones on average (79% of the mean depth)."}, "values": {"host_band_gap_eV": 4.49, "stable_charges": [1, 0], "further_charges_may_be_stable": true, "transition_levels": [{"charges": "+1/0", "rests_on": "a hydrogen-like model with r²SCAN's band mass", "above_valence_band_eV": 4.46, "below_conduction_band_eV": 0.03, "kind": "shallow donor"}]}}}, "agreement": "The functionals r²SCAN, HSE06 and DD-RSH-CAM agree that this defect can turn positive (a donor level), and that it is stable at a charge of +1 and 0. A level counts here however deep it is, and needn't dope the crystal. Further charges may be stable in each. The one level that can be compared is (+1/0): r²SCAN, HSE06 and DD-RSH-CAM make it shallow by the same hydrogen-like model, and differ by under 1% of the gap. These results aren't independent: the hybrids start from r²SCAN's structures and spins, or from each other's, and try no other charge, and r²SCAN takes HSE06's band edges.", "formation_energy_from_the_elements_in_mid_gap": {"about": "The guest comes from its element at 0 K, and any atom that it replaces returns to its own, so no compound limits their chemical potentials. The Fermi level is in the middle of HSE06's gap, and each method has its own lowest charge there. The elements have r²SCAN's structures and magnetic orders in each method, but for weak moments and moves worth under 0.05 eV, and any change that r²SCAN found in a larger supercell is added in each. Unless it's noted otherwise, the r²SCAN and rev-vdW-DF2 values are VASP's, shifted by our DFT code's difference from it on single points in r²SCAN. The HSE06 value comes from the same code and supercells as its levels, with no dispersion forces. The rev-vdW-DF2 value comes from single points in VASP on r²SCAN's structures and spins, at each charge within 0.5 eV of the lowest in r²SCAN. HSE06's and rev-vdW-DF2's formation energies haven't been checked against measurements. HSE06's value rests on elemental Hf, and a hybrid is poorly suited to a metal with partly filled d bands. The shift of VASP's values is 0.25 eV upwards.", "r²SCAN": {"program": "VASP, shifted towards our DFT code", "charge": 1, "energy_eV": -6.05}, "HSE06": {"program": "our DFT code", "charge": 1, "energy_eV": -6.29, "by_charge_with_fermi_level_at_valence_band_top_eV": {"+1": -7.81}}, "rev-vdW-DF2": {"program": "VASP, shifted towards our DFT code", "charge": 1, "energy_eV": -5.98}, "agreement": {"on_the_sign": "they agree", "spread_eV": 0.31, "spread_as_percent_of_the_mean_size": 5}}, "explaining_quantities": {"about": "These are for the first supercell, and the charges that came out stable, except those whose energy is only an estimate. Each functional relaxes from the last one's structure, and stops once it's predicted to gain under 8 meV more (16 in r²SCAN, after its first step), so distances may be a few hundredths of an Å off its own minimum, or still the last one's. One k-point can split bonds that should be equal, by as much as 6% for a soft centre in a narrow gap, and so a splitting of that size doesn't show a real distortion. A guest's move off its site may be false too. Orbitals are Kohn–Sham ones at the supercell's one k-point, which misses the band edges, and count from that functional's own valence-band top with no correction for the cell's charge, so they aren't transition levels. The nearest atoms needn't all be bonded.", "host_band_edges_on_r²SCAN's_structure_with_the_mean_potentials_aligned": {"r²SCAN": {"valence_band_top_eV": 0.0, "conduction_band_bottom_eV": 1.76}, "HSE06": {"valence_band_top_eV": -0.96, "conduction_band_bottom_eV": 2.07}}, "host_static_permittivity_in_r²SCAN_principal_values": [9.4, 9.4, 13.0], "r²SCAN": {"moments_and_shares": "within VASP's atomic spheres", "nearest_atoms_of_the_replaced_atom_Å": {"O": [2.18, 2.19, 2.19, 2.19, 2.19, 2.19]}, "by_charge": {"+1": {"nearest_atoms_Å": {"O": [2.09, 2.09, 2.1, 2.16, 2.16, 2.16, 2.6]}, "guest_off_its_site_Å": 0.23, "largest_move_of_a_host_atom_Å": 0.21, "the_cell's_moment_μB": 0, "highest_filled_orbital": {"eV": -0.15, "percent_on_the_guest": 0}, "lowest_empty_orbital": {"eV": 2.75, "percent_on_the_guest": 1}}}}, "HSE06": {"moments_and_shares": "Hirshfeld's and Voronoi's, in our DFT code", "nearest_atoms_of_the_replaced_atom_Å": {"O": [2.18, 2.18, 2.18, 2.18, 2.19, 2.19]}, "by_charge": {"+1": {"nearest_atoms_Å": {"O": [2.1, 2.1, 2.1, 2.16, 2.16, 2.16]}, "guest_off_its_site_Å": 0.2, "largest_move_of_a_host_atom_Å": 0.2, "the_cell's_moment_μB": 0, "highest_filled_orbital": {"eV": -0.16, "percent_on_the_guest": 0}, "lowest_empty_orbital": {"eV": 4.07, "percent_on_the_guest": 0}}}}, "DD-RSH-CAM": {"moments_and_shares": "Hirshfeld's and Voronoi's, in our DFT code", "nearest_atoms_of_the_replaced_atom_Å": {"O": [2.18, 2.18, 2.18, 2.18, 2.19, 2.19]}, "by_charge": {"+1": {"nearest_atoms_Å": {"O": [2.1, 2.1, 2.11, 2.12, 2.12, 2.12]}, "guest_off_its_site_Å": 0.09, "largest_move_of_a_host_atom_Å": 0.11, "the_cell's_moment_μB": 0, "highest_filled_orbital": {"eV": -0.12, "percent_on_the_guest": 0}, "lowest_empty_orbital": {"eV": 5.55, "percent_on_the_guest": 1}}}}}, "structure": {"host": {"relaxed_in": "r²SCAN", "relaxed_by": "our DFT code", "cell": {"a": 3.311, "c": 25.765}, "sites": [["Zn", "3a", 0, 0, 0], ["In", "3a", 0, 0, 0.2157], ["Ga", "3a", 0, 0, 0.4317], ["O", "3a", 0, 0, 0.0977], ["O", "3a", 0, 0, 0.3553], ["O", "3a", 0, 0, 0.5074], ["O", "3a", 0, 0, 0.9235]], "starting_structure": "a calculated one from the Materials Project"}, "defect_in_r²SCAN": {"supercell_vectors_Å": [[-4.966, -8.601, 0.0], [4.966, -8.601, 0.0], [-1.655, -4.779, 8.588]], "the_16_nearest_atoms_from_the_guest_by_charge_Å": {"+1": [["O", -0.01, 1.91, -0.84], ["O", -1.66, -0.95, -0.84], ["O", 1.66, -0.96, -0.84], ["O", -1.54, 0.89, 1.22], ["O", 1.54, 0.89, 1.22], ["O", 0.0, -1.78, 1.22], ["O", 0.0, 0.0, -2.6], ["In", 1.66, 2.88, 0.22], ["In", -1.66, -2.88, 0.22], ["In", -1.66, 2.88, 0.25], ["In", -3.33, 0.0, 0.25], ["In", 3.33, 0.0, 0.25], ["In", 1.67, -2.89, 0.25], ["Ga", 1.67, -0.97, -2.82], ["Ga", 0.01, 1.93, -2.83], ["Ga", -1.67, -0.97, -2.83]]}}}, "notes": {"on all the methods": ["Charges from +1 to −1 were calculated, in a supercell of 63 atoms whose images lie 9.9 Å apart. There, at one mean-value k-point, away from Γ, VASP relaxed 17 defect structures with PBEsol, and then, with r²SCAN, the best at each charge that the defect held. A relaxation stops, often at its first step in the second functional, once it is predicted to gain under 4 meV more in the first or 8 meV in the second (16 after its first step), and that gain is counted. One that runs out of steps may have up to 50 meV left. The size correction (after Kumagai and Oba) uses a static permittivity of 9.4 to 13.0 by axis. Of the structures in PBEsol, 4 began from random distortions, at a charge of +1. Where PBEsol left other forms near the best there, the lowest few were relaxed in r²SCAN too. That stage found no clearly lower state that is counted. Since the first supercell's size can decide between close structures, three more of them, at a charge of +1, were relaxed in r²SCAN in a larger one too. No clearly lower state came of that.", "Only the nearest neighbours are listed, so longer bonds may be left out.", "Every value leaves out spin–orbit coupling, which in r²SCAN narrows the host's gap by 0.02 eV (1%). It is strong in the 5d shell of Hf, so any level or spin that involves that shell is less sure.", "The host was relaxed with its symmetry kept. On a coarser k-mesh that both codes took, VASP's gap with the supercell's PAW files differs from our DFT code's in HSE06 by −0.051 eV (−1.7%), and in DD-RSH-CAM by −0.065 eV (−1.5%). The conduction-band bottom is set by our DFT code's gap, so depths below it from VASP's cells would change by as much against VASP's own.", "DD-RSH-CAM's share of exact exchange comes from the electronic permittivity in r²SCAN, and wasn't made self-consistent. Fitted to the screening in the random-phase approximation on r²SCAN's bands, its inverse range is 1.45 Å⁻¹.", "The search can still miss a lower structure. In 91 settled defects of a random sample, twelve further random starting structures at each charge that they held lowered the least energy at some Fermi level by over 0.1 eV in 11, in r²SCAN's first supercell. The median of those falls was 0.4 eV (17% of the gap), and the largest 1.9 eV. Counting unstable charges too, 27 of 424 states fell by over 0.1 eV. This record's values include no such further random structures.", "To scale any error here, 0.1 eV is 3.3% of this crystal's gap in HSE06. The tests and other runs of ours that the methods' notes cite mostly used earlier builds of the programs."], "on r²SCAN": ["Aligned by the mean electrostatic potential, HSE06's valence-band top lies 0.96 eV below r²SCAN's, and its conduction-band bottom 0.32 eV above r²SCAN's, whose gap is 1.76 eV with the supercell's settings. Unless it is said below, a deep level stays put while those edges move, so its depth changes by that edge's shift.", "With r²SCAN, VASP also relaxed the states that are stable or nearly so in a larger supercell, of 175 atoms whose images lie 12.8 Å apart, and corrected them likewise. That changed their energies by −0.02 eV at +1. The results include those changes, while the structures are the first cell's. Any other charge takes the change of the nearest one that was repeated. Counting from the valence-band top, the first cell alone gave (+1/0) shallow, about 0.029 eV from the conduction-band bottom by a hydrogen-like model.", "The level (+1/0) is shallow: no deeper state of its electron was found by a search that began in PBEsol, and a hydrogen-like model with a calculated band mass of 0.23 free-electron masses binds it by roughly 0.029 eV.", "At a charge of +1, it has 6 O at 2.09 to 2.16 Å, where In had 6 O at 2.19 Å.", "These energies put the crystal 22 meV per atom above its competing phases of other formulas, which is within the functional's error, so it is taken as level with them, which narrows the chemical potentials' range or fixes them.", "Where Hf has a partly filled d or f shell, its levels are less sure, since r²SCAN misplaces such a shell. At a charge of −1 the extra electrons spread widely from each of the search's usual starting structures that settled in PBEsol, whose conduction band lies too low. So four distorted starting structures were relaxed again at a k-point where that band lies 1.12 eV higher. None gave a settled structure with those electrons localised in the gap. A DX centre isn't ruled out.", "O₂ is taken as no richer than at 1000 K and 1 bar, and all else is at 0 K. With the Fermi level less than 2.33 eV above the valence-band top its energy is below zero, so it would form until it had pushed the Fermi level back.", "HSE06 often makes so wide a gap too narrow, by a few tenths of an eV or, in the widest, by over 2 eV, so levels may lie further from one edge or both than is given, and one just inside the true gap may be missed. The edges' error also passes into the formation energies of charged states, and of those with a shallow or localised carrier.", "The chemical potentials rest on energies at 0 K in r²SCAN, by our DFT code, of the elements, the host and any competing phases, each relaxed within its symmetry and searched for lower magnetic states in small cells. Those phases were picked from lists of known and predicted crystals by earlier calculations and learned potentials' estimates, so one may have been missed. Unmeasured cells that seem to be only the host with a little of the guest weren't counted.", "The potentials depend on a compound of which our lists have no measured structure. If it isn't really so stable, the defect would usually cost less."], "on HSE06": ["Our DFT code then relaxed the perfect cell and two of the defect's structures in HSE06, on the same lattice. The perfect cell's atoms moved by up to 0.01 Å, which gained 0.02 eV, and the defect's structures were given the same moves beforehand. The valence-band top and the gap of 3.06 eV are HSE06's by our DFT code for the crystal's own cell, whose atoms were relaxed likewise, but on a k-mesh and with its symmetry kept. That widened the gap by 0.03 eV.", "At each structure's end our DFT code searched for a lower electronic state, with the net spin free. The atoms were held in that search, so it can miss a state that is lower only once they have moved. For the states that count it found none more than 0.03 eV lower.", "With r²SCAN, VASP also relaxed the states that are stable or nearly so in a larger supercell, of 175 atoms whose images lie 12.8 Å apart, and corrected them likewise. That changed their energies by −0.02 eV at +1. HSE06 wasn't run in that cell, and its energies at those charges are given the same changes. Any other charge takes the change of the nearest one that was repeated.", "As the Fermi level rises through the gap, the defect's charge goes from +1 to 0. (+1/0) is shallow: no deeper state of its electron was found, and a hydrogen-like model with a calculated band mass of 0.23 free-electron masses binds it by roughly 0.029 eV. No negative state was found to be stable in the gap.", "Counting from the valence-band top, the study from r²SCAN's energies, in HSE06's gap of 3.03 eV on r²SCAN's structure, has (+1/0) shallow, about 0.029 eV from the conduction-band bottom by a hydrogen-like model.", "At a charge of +1, it has 6 O at 2.10 to 2.16 Å, where In had 6 O at 2.18 Å.", "In HSE06 some of the charge is in a band at a charge of 0, so that state is left out.", "The defect's own relaxation in HSE06 gained 0.03 eV at +1.", "Where Hf has a partly filled d or f shell, its levels are less sure, since its starting structures and spins come from semilocal functionals, and a hybrid too can misplace such a shell. At a charge of −1 the extra electrons spread widely from each of the search's usual starting structures that settled in PBEsol, whose conduction band lies too low. So four distorted starting structures were relaxed again at a k-point where that band lies 1.12 eV higher. None gave a settled structure with those electrons localised in the gap. A DX centre isn't ruled out.", "These further numbers aren't settled. A state at a charge of 0 isn't counted, since some of the charge is in a band. If it is counted, then by HSE06's own states, at +1 and 0, (+1/0) lies 0.69 eV inside the conduction band. The energy of so spread an electron depends on the cell. At its one k-point, the perfect crystal's lowest empty level lies 0.99 eV above the conduction-band bottom, and the electron gains up to 0.18 eV by exchange with itself.", "A shallow level's depth isn't the hybrid's own, since the model takes the mass and permittivity that the study in r²SCAN used. HSE06 often makes so wide a gap too narrow, by a few tenths of an eV or, in the widest, by over 2 eV, so levels may lie further from one edge or both than is given, and one just inside the true gap may be missed."], "on DD-RSH-CAM": ["Our DFT code then relaxed the perfect cell and two of the defect's structures in DD-RSH-CAM, on the same lattice. The perfect cell's atoms moved by up to 0.02 Å, which gained 0.06 eV, and the defect's structures were given the same moves beforehand. The valence-band top and the gap of 4.49 eV are DD-RSH-CAM's by our DFT code for the crystal's own cell, whose atoms were relaxed likewise, but on a k-mesh and with its symmetry kept. That widened the gap by 0.06 eV. DD-RSH-CAM's share of exact exchange falls from 100% at short range to 24% at long range, which is the inverse of the crystal's electronic permittivity, and is half way between at 0.3 Å.", "At each structure's end our DFT code searched for a lower electronic state, with the net spin free. The atoms were held in that search, so it can miss a state that is lower only once they have moved. For the states that count it found none more than 0.03 eV lower.", "With r²SCAN, VASP also relaxed the states that are stable or nearly so in a larger supercell, of 175 atoms whose images lie 12.8 Å apart, and corrected them likewise. That changed their energies by −0.02 eV at +1. DD-RSH-CAM wasn't run in that cell, and its energies at those charges are given the same changes. Any other charge takes the change of the nearest one that was repeated.", "As the Fermi level rises through the gap, the defect's charge goes from +1 to 0. (+1/0) is shallow: no deeper state of its electron was found, and a hydrogen-like model with a calculated band mass of 0.23 free-electron masses binds it by roughly 0.029 eV. No negative state was found to be stable in the gap.", "Counting from the valence-band top, the study from r²SCAN's energies, in HSE06's gap of 3.0 eV, has (+1/0) shallow, about 0.029 eV from the conduction-band bottom by a hydrogen-like model.", "At a charge of +1, it has 6 O at 2.11 Å, where In had 6 O at 2.18 Å.", "In DD-RSH-CAM some of the charge is in a band at a charge of 0, so that state is left out.", "The defect's own relaxation in DD-RSH-CAM gained 0.06 eV at +1.", "Where Hf has a partly filled d or f shell, its levels are less sure, since its starting structures and spins come from semilocal functionals, and a hybrid too can misplace such a shell. At a charge of −1 the extra electrons spread widely from each of the search's usual starting structures that settled in PBEsol, whose conduction band lies too low. So four distorted starting structures were relaxed again at a k-point where that band lies 1.12 eV higher. None gave a settled structure with those electrons localised in the gap. A DX centre isn't ruled out.", "These further numbers aren't settled. A state at a charge of 0 isn't counted, since some of the charge is in a band. If it is counted, then by DD-RSH-CAM's own states, at +1 and 0, (+1/0) lies 0.44 eV inside the conduction band. The energy of so spread an electron depends on the cell. At its one k-point, the perfect crystal's lowest empty level lies 1.03 eV above the conduction-band bottom, and the electron gains up to 0.48 eV by exchange with itself.", "A shallow level's depth isn't the hybrid's own, since the model takes the mass and permittivity that the study in r²SCAN used. In our tests on oxides of Zn, Cd or main-group metals, DD-RSH-CAM's gap was usually wider than the measured one, in nine of them by 0.7 eV on average. So this gap may be too wide, and levels may lie nearer one edge or both than is given."]}, "run_times": ["HSE06 single point, with a search for lower states, in our DFT code (63 atoms): 171 s on 8 vCPUs (AMD EPYC).", "HSE06 relaxation, with a search for lower states, in our DFT code, 3 runs (63 atoms): 124 to 300 s each on 8 vCPUs (AMD EPYC).", "HSE06 band edges of the host in our DFT code (7 atoms): 11 s on 16 vCPUs (AMD EPYC).", "HSE06 relaxation of the host's own cell in our DFT code (7 atoms): 36 s on 8 vCPUs (AMD EPYC).", "HSE06 band edges of the host in our DFT code (7 atoms): 19 s on 8 vCPUs (AMD EPYC).", "DD-RSH-CAM single point, with a search for lower states, in our DFT code (63 atoms): 296 s on 8 vCPUs (AMD EPYC).", "DD-RSH-CAM relaxation, with a search for lower states, in our DFT code, 3 runs (63 atoms): 214 to 561 s each on 8 vCPUs (AMD EPYC).", "DD-RSH-CAM band edges of the host in our DFT code (7 atoms): 19 s on 16 vCPUs (AMD EPYC).", "DD-RSH-CAM relaxation of the host's own cell in our DFT code (7 atoms): 60 s on 8 vCPUs (AMD EPYC).", "DD-RSH-CAM band edges of the host in our DFT code (7 atoms): 63 s on 8 vCPUs (Intel Xeon).", "HSE06 single point of a reference in our DFT code, 2 runs (1 to 2 atoms): 26 to 61 s each on 8 vCPUs (AMD EPYC).", "r²SCAN single point, with a search for lower states, in our DFT code, 2 runs (63 atoms): 29 to 30 s each on 8 vCPUs (AMD EPYC).", "r²SCAN single point of a reference in our DFT code, 2 runs (1 to 2 atoms): 4 to 7 s each on 8 vCPUs (AMD EPYC)."]}